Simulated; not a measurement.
{"formula": "Ba2La2ZnW2O12", "space_group": "R-3", "property": "lattice thermal conductivity", "of": {"temperature_K": 300}, "method": {"name": "the phonons' Boltzmann equation with three-phonon, four-phonon and isotope scattering, and wave-like tunnelling between branches, on forces from r²SCAN", "program": "The DFT code, phono3py 4.13 and FourPhonon 1.3, with our own scripts for the force constants", "known_error": "In our test of r²SCAN near 300 K on 44 crystals that are bonded in three dimensions, it lay typically 13% above single crystals' measured values and 50% above polycrystals', and one in ten was off by a factor of 2."}, "notes": ["The crystal is taken as perfectly ordered, and any mixing of its elements on one kind of site, as in a solid solution, would usually lower the conductivity, and greatly if their masses differ widely.", "The conductivity is a mean over directions, for the perfect lattice as it is at 0 K, whether or not that survives to this temperature.", "The force constants were fitted to the forces in 74 randomly displaced supercells, with Born charges found by perturbation theory with r²SCAN.", "The strongest bonds set the cubic forces' share, which says little of a loosely held atom.", "The carriers' medians are weighted by the heat that each mode carries, and that of the free path needn't be the product of the other two. These medians follow whichever modes still carry the heat, so more scattering can raise them.", "Branches are counted from the lowest at each wavevector.", "The phonons' mesh has 441 wavevectors, and a listed mode's share of the heat is that of all its equivalent wavevectors together. The modes nearest Γ also stand for the longer waves that the mesh misses, so their shares, and those of the lowest frequencies, depend on the mesh.", "Tunnelling between branches is in the conductivity, and is left out of the shares of the heat and of the medians.", "The grains' walls are taken to scatter every phonon. The values by axis within one grain have the bulk crystal's tunnelling.", "An element's sites are numbered in the order in which the structure lists them.", "Wavevectors q are in the reciprocal axes of the conventional cell.", "The values leave out spin–orbit coupling.", "The remaining notes are on the crystal's structure and ground state.", "In a wide-gap oxide of Ti, V, Nb, Ta, Mo or W, the gap in r²SCAN is typically 0 to 15% below the measured edge of absorption, by our tests."], "values": {"conductivity_W_per_m_K": 2.3, "conductivity_by_axis_W_per_m_K": {"a": 2.5, "b": 2.5, "c": 1.8}, "isotopically_pure_conductivity_W_per_m_K": 2.3, "conductivity_in_100_nm_grains_W_per_m_K": 1.8, "conductivity_by_axis_within_one_100_nm_grain_W_per_m_K": {"a": 2.1, "b": 2.1, "c": 1.4}, "frequency_below_which_heat_is_carried_in_100_nm_grains_cm-1": {"50%": 53, "90%": 277}, "percent_of_heat_by_the_lowest_three_branches_in_100_nm_grains": 65, "lattice_thermal_diffusivity_mm2_per_s": 0.93, "isochoric_heat_capacity_MJ_per_m3_K": 2.46, "heat_carriers": {"median_free_path_nm": 25, "median_speed_km_per_s": 2.5, "median_lifetime_ps": 8.7, "percent_of_heat_capacity_that_carries_half_the_heat": 0.54}, "frequency_below_which_heat_is_carried_cm-1": {"50%": 50, "90%": 191}, "percent_of_heat_by_frequency_cm-1": {"0 to 50": 43, "50 to 100": 41, "100 to 150": 4, "150 to 200": 2, "200 to 250": 1, "250 to 300": 1, "300 to 350": 2, "350 to 400": 2, "over 400": 4}, "percent_of_heat_by_branch": {"1": 19, "2": 26, "3": 28, "4": 4, "5": 3, "6": 2, "7 to 57": 18}, "modes_that_carry_the_most_heat": [{"branch": 3, "at": "q = (1/7, 0, 0)", "equivalent_wavevectors": 6, "frequency_cm-1": 50, "speed_km_per_s": 4.9, "lifetime_ps": 12, "percent_of_heat": 7.7}, {"branch": 2, "at": "q = (1/7, 0, 0)", "equivalent_wavevectors": 6, "frequency_cm-1": 27, "speed_km_per_s": 2.8, "lifetime_ps": 23, "percent_of_heat": 4.7}, {"branch": 3, "at": "q = (1/7, 0, 1/3)", "equivalent_wavevectors": 6, "frequency_cm-1": 54, "speed_km_per_s": 4.8, "lifetime_ps": 8.9, "percent_of_heat": 4.6}, {"branch": 3, "at": "q = (0, 0, 1/3)", "equivalent_wavevectors": 2, "frequency_cm-1": 18, "speed_km_per_s": 4.5, "lifetime_ps": 73, "percent_of_heat": 4.3}, {"branch": 3, "at": "q = (0, 1/7, 1/3)", "equivalent_wavevectors": 6, "frequency_cm-1": 50, "speed_km_per_s": 4.5, "lifetime_ps": 9.3, "percent_of_heat": 4.3}, {"branch": 2, "at": "q = (0, 1/7, 1/3)", "equivalent_wavevectors": 6, "frequency_cm-1": 31, "speed_km_per_s": 2.9, "lifetime_ps": 19, "percent_of_heat": 3.6}, {"branch": 2, "at": "q = (1/7, 0, 1/3)", "equivalent_wavevectors": 6, "frequency_cm-1": 26, "speed_km_per_s": 2.5, "lifetime_ps": 19, "percent_of_heat": 2.8}, {"branch": 1, "at": "q = (1/7, 0, 0)", "equivalent_wavevectors": 6, "frequency_cm-1": 24, "speed_km_per_s": 2.6, "lifetime_ps": 12, "percent_of_heat": 2.1}], "heat_capacity_weighted_anharmonic_linewidth_percent_of_frequency": 4.0, "cubic_forces_at_classical_thermal_displacements_percent_of_harmonic": 15, "four_phonon_percent_of_heat_carrying_phonons_scattering": 7, "tunnelling_percent_of_conductivity": 21}, "structure": {"cell": {"a": 5.698, "c": 27.456}, "sites": [["Ba", "6c", 0, 0, 0.1338], ["La", "6c", 0, 0, 0.293], ["Zn", "3a", 0, 0, 0], ["W", "6c", 0, 0, 0.4185], ["O", "18f", 0.0084, 0.4662, 0.1175], ["O", "18f", 0.0283, 0.4476, 0.2949]], "relaxed_in": "r²SCAN", "starting_structure": "a calculated one from the Open Quantum Materials Database"}, "ground_state": {"method": "r²SCAN", "program": "dft", "energy_above_hull_meV_per_atom": 4, "magnetic_order": "none"}, "notes_on_the_results": {"notes": ["The conductivity would be 6% higher without four-phonon scattering, and unchanged in the relaxation-time approximation.", "Our own correction for the longest sound waves, which phono3py's mesh samples poorly, gives 11% of the conductivity.", "Tunnelling isn't calculated again for the mean values without four-phonon scattering, with one isotope of each element and in grains, but is held at 0.47 W/(m K).", "By the fitted force constants, the lowest optical mode at Γ is 82 cm⁻¹, moving the atoms mostly perpendicular to c, with 38% of its kinetic energy on W, 29% on La, 18% on Ba and 15% on O; and the lowest mode of the waves that double the cell, at q = (0, 0, 3/2), is 41 cm⁻¹, moving the atoms mostly perpendicular to c, with 38% of its kinetic energy on La, 29% on W and 18% on O (13% on O2).", "A separate calculation of its harmonic spectrum, by frozen waves, found no imaginary mode at its own wavevectors."]}, "run_times": {"this_property": ["Drawing of randomly displaced supercells: 2 s on 4 vCPUs (AMD EPYC).", "r²SCAN single point, 72 runs: from 10 s (57 atoms, 2×2×2 k-mesh) to 33 s (95 atoms, 2×2×2 k-mesh) on 16 vCPUs (AMD EPYC), summing to 22 min.", "r²SCAN single point, 6 runs: from 22 s (57 atoms, 6 k-points) to 37 s (76 atoms, 3 k-points) on 4 vCPUs (AMD EPYC), summing to 3.0 min.", "r²SCAN DFPT permittivity and Born charges with their ground state (19 atoms, 32 k-points, further k-points of its own for the field's response): 17 s on 16 vCPUs (AMD EPYC).", "phono3py and FourPhonon, phonon Boltzmann transport with three-phonon scattering and randomly sampled four-phonon processes, after a fit of force constants to given forces (19 atoms, 441 three-phonon q-points): 10 min on 16 vCPUs (Intel Xeon).", "Together these used 8.9 vCPU-hours."]}}